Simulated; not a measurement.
{"step": "Hf(cyclo[CCHCHCHCH])Cp(NH)* → Hf(cyclo[CCHCHCHCH])(Cp)* + NH*", "abbreviations": {"Cp": "cyclopentadienyl, C5H5"}, "face": "HfN(100)", "about": "Part of a network of reactions for the thermal atomic layer deposition of HfN on itself. The slab was cut from the crystal at rev-vdW-DF2's lattice (a = 4.529 Å), and is 6.9 Å thick, with its lowest 50% of atoms held and Hf and N outermost. In rev-vdW-DF2 it had the lowest surface energy of 6 endings with the film's own formula, of 6 low-index faces that aren't polar, each in its smallest cell. In rev-vdW-DF2's tests of this slab with Cl, CO and an adatom, a finer k-mesh than the energies' moved an energy of adsorption by up to 0.02 eV (1.1%), a wider cell (where the site was the same) by 0.01 eV (0.6%), and more held layers by 0.07 eV (3.0%), where the percentages are of those energies' mean size. Its low work function can bring the program's warning of density in the vacuum, but 7.5 Å more vacuum moved the energies of NH₃, NH₂ and Br by at most 0.001 eV (0.1% of their binding). Vibrations are taken on a rigid slab, so by the reduced mass the stretch of a bond to one of its N, other than H's, can be a quarter or more too low.", "method": "Plane-wave PAW DFT in our DFT code. rev-vdW-DF2 made the structures and vibrations, from starts that learned potentials proposed, and r²SCAN+rVV10, optB88-vdW and RPBE are single points on those structures. optB88-vdW is close kin to rev-vdW-DF2, so their agreement shows little, and RPBE has no dispersion, so it binds large fragments too weakly. A star marks what is adsorbed. Each fragment is alone in its cell on a clean face, where a film that grows is crowded and rough. Energies are electronic, with no zero-point energy unless they say so. The slab is Hf60N60, with its lowest 60 atoms held, in a cell of 1.54 nm² by 25 Å, with a dipole correction. Its k-mesh is 2×2 shifted for structures and 3×3 shifted for energies, which are extrapolated from a Gaussian smearing of 0.2 eV. Each energy had a search for lower electronic states. rev-vdW-DF2's also tested for a magnet, and the other methods have spin only where it found one. Wavenumbers are with the slab held still, so by the reduced mass the stretch of a bond to one of its atoms is too low, by up to about half where that atom is much the lighter. Reactants and products are each at their lowest found, and apart, from runs that aren't among those timed here. Atoms count as bonded within 1.22 times the sum of their covalent radii plus 0.1 Å, and hollows of different stacking aren't told apart.", "search": "The learned potential PET-MAD began 18 scans and 40 guesses with the bonds half made, and refined the lowest, which it also tried at 24 other places. Another learned potential climbed from 32 copies of the lowest tops. DFT tried 2 of the lowest paths, and a lower one may exist. Moves between sites and conformers are taken to be faster than the step. One calculator jumped between all these structures, which is the likely cause of any warning on its trajectory's energy.", "known_errors": ["Against 15 barriers of small molecules on Ru, Rh, Ir and NiAl, derived from measurements (three are those of functionals that match molecular beams, one of them RPBE), the mean absolute error was 0.41 eV (46% of the mean size) in rev-vdW-DF2, 0.50 (55%) in r²SCAN+rVV10, 0.35 (39%) in optB88-vdW and 0.16 (18%) in RPBE. On average rev-vdW-DF2 put the 7 from the gas 0.56 eV (77%) too low, the 5 splittings on the surface 0.29 eV (31%) too low and the 3 recombinations 0.28 eV (22%) too high. In rev-vdW-DF2, 29 differences between them of over 0.2 eV (0.87 on average) were 58% off, and 86% had the right sign. So rev-vdW-DF2 missed our pass mark (0.2 eV and 25%, with differences under 50% off and 85% right in sign). RPBE met it. Trends between faces are barely tested. No measured case had a halogen, a precursor or a large ligand, or was on Mo or a silicide.", "In all 26 whole reactions that were checked against tabulated enthalpies (of metal halides, carbonyls and RuO₄), all four methods put the way from the gaseous precursor to the film too far uphill, by a mean 1.6 to 1.9 eV a molecule (47% to 57% of the mean size). Their spread doesn't show this error, and how it's shared among the steps is unknown.", "A random 162 steps were searched again on PET-MAD alone, about three times as hard and from another seed. In rev-vdW-DF2 its top was over 0.1 eV lower (about 14% of a typical barrier) in 24, and that much higher in 11. Only 10 of the lower ones were converged saddles that lead to the products, and those were at most 0.5 eV lower.", "As a test of the program alone, VASP made r²SCAN+rVV10 single points on the same structures for 1099 steps of smaller fragments without spin. Its barriers differed from our DFT code's by a mean 0.004 eV (0.6% of their mean size), and by at most 0.03."], "outcome": "The top is a saddle that was converged on DFT's forces, with a negative curvature along its mode. DFT relaxations from its two sides gave the structures before and after it. Those could stop at 0.05 eV/Å, so either may be a shelf and no true minimum.", "top_above_the_reactants_eV": {"rev-vdW-DF2": 2.28, "r²SCAN+rVV10": 2.27, "optB88-vdW": 2.29, "RPBE": 2.19, "range": "0.10 eV, 4% of their mean size (0.02 eV without RPBE)"}, "reaction_energy_eV": {"rev-vdW-DF2": 1.93, "r²SCAN+rVV10": 1.81, "optB88-vdW": 1.82, "RPBE": 1.6, "range": "0.33 eV, 18% of their mean size (0.12 eV without RPBE)", "signs": "agree"}, "rates": {"about": "By transition-state theory, at kT/h over the highest in free energy of the top and the two sides, with no tunnelling, diffusion or count of equivalent paths. Where two fragments meet, a constant is per site, and is to be multiplied by both coverages. The adsorbate's atoms vibrate harmonically on a rigid slab, with imaginary modes and those under 50 cm⁻¹ raised to that, which understates the entropy of what is loosely bound.", "°C": [200, 300, 400], "forward": {"rev-vdW-DF2_zero_point_change_to_the_top_eV": 0.03, "rev-vdW-DF2_prefactor_over_the_top_at_300_°C_per_s": "1.0e+12", "log10_rate_constant_per_s": {"rev-vdW-DF2": [-12.6, -8.3, -5.3], "r²SCAN+rVV10": [-12.5, -8.2, -5.2], "optB88-vdW": [-12.7, -8.4, -5.4], "RPBE": [-11.6, -7.5, -4.6], "range": [1.1, 0.9, 0.8], "range_without_RPBE": [0.2, 0.2, 0.2]}}, "backward": {"rev-vdW-DF2_zero_point_change_to_the_top_eV": 0.05, "rev-vdW-DF2_prefactor_over_the_top_at_300_°C_per_s": "2.5e+11", "log10_rate_constant_per_s": {"rev-vdW-DF2": [7.1, 7.8, 8.3], "r²SCAN+rVV10": [6.0, 6.9, 7.5], "optB88-vdW": [5.8, 6.8, 7.4], "RPBE": [4.6, 5.8, 6.6], "range": [2.5, 2.0, 1.7], "range_without_RPBE": [1.3, 1.0, 0.9]}}}, "in_rev-vdW-DF2": {"apart": {"Hf(cyclo[CCHCHCHCH])Cp(NH)*": "Hf to 4 Hf and 1 N; C to 1 Hf; N to 1 Hf", "Hf(cyclo[CCHCHCHCH])(Cp)*": "Hf to 4 Hf and 1 N; C to 1 Hf (×2)", "NH*": "N to 1 Hf"}, "along_the_path": {"before": {"eV_against_the_top_on_the_structures_mesh": -1.6, "parting_Hf1–N21_Å": 2.1, "bonded": "Hf to 4 Hf and 1 N; C to 1 Hf (×2); H to 1 Hf; N to 1 Hf"}, "top": {"eV_against_the_top_on_the_structures_mesh": 0.0, "parting_Hf1–N21_Å": 3.29, "bonded": "Hf to 4 Hf and 1 N; C to 1 Hf (×2); H to 1 Hf; N to 2 Hf"}, "after": {"eV_against_the_top_on_the_structures_mesh": -0.17, "parting_Hf1–N21_Å": 3.97, "bonded": "Hf to 4 Hf and 1 N; C to 1 Hf (×2); H to 1 Hf; N to 2 Hf"}}, "at_the_top": {"bonds_to_the_slab_Å": {"Hf1–N(s)": [2.35], "Hf1–Hf(s)": [3.31, 3.34, 3.4, 3.49], "C10–Hf(s)": [2.61], "H11–Hf(s)": [2.29], "C12–Hf(s)": [2.25], "N21–Hf(s)": [2.1, 2.36]}, "own_bonds_Å": {"Hf1–C2": 2.48, "Hf1–C4": 2.53, "C2–C4": 1.41, "Hf1–C6": 2.56, "C4–C6": 1.43, "Hf1–C8": 2.49, "C6–C8": 1.4, "Hf1–C10": 2.43, "C2–C10": 1.45, "C8–C10": 1.45, "Hf1–C12": 2.42, "Hf1–C13": 2.46, "C12–C13": 1.43, "Hf1–C15": 2.52, "C13–C15": 1.42, "Hf1–C17": 2.52, "C15–C17": 1.42, "Hf1–C19": 2.44, "C12–C19": 1.44, "C17–C19": 1.43}, "bader_charge_e": -1.34, "bader_charges_e": {"Hf1": 1.65, "C2": -0.19, "C4": -0.14, "C6": -0.11, "C8": -0.15, "C10": -0.39, "C12": -0.55, "C13": -0.2, "C15": -0.17, "C17": -0.15, "C19": -0.21, "N21": -1.35}, "work_function_eV": {"clean": 2.87, "with_it": 2.95}, "d_band_centre_of_the_bonded_atoms_when_clean_eV": 1.44, "largest_move_of_a_slab_atom_Å": 0.29, "wavenumbers_cm-1": "110i 57 61 67 102 105 134 150 167 220 229 250 261 285 304 319 337 502 579 587 595 598 639 702 746 756 765 784 795 816 824 831 839 850 857 869 892 960 996 1010 1015 1043 1046 1059 1101 1116 1151 1223 1269 1293 1333 1365 1380 1391 1394 1436 2936 3083 3112 3121 3133 3135 3145 3153 3158 3264", "structure_Å": "Hf1 0.00 0.00 2.46; C2 -2.41 -0.32 2.96; H3 -3.05 -1.06 2.49; C4 -1.78 -0.42 4.22; H5 -1.74 -1.32 4.83; C6 -1.21 0.84 4.56; H7 -0.65 1.06 5.46; C8 -1.45 1.74 3.51; H9 -1.11 2.77 3.44; C10 -2.20 1.04 2.49; H11 -2.92 1.58 1.86; C12 2.12 -1.16 2.28; C13 2.39 0.04 3.01; H14 2.98 0.88 2.63; C15 1.75 0.01 4.27; H16 1.79 0.78 5.04; C17 1.08 -1.24 4.37; H18 0.53 -1.60 5.24; C19 1.29 -1.95 3.15; H20 0.92 -2.95 2.93; N21 0.89 3.08 1.73; H22 1.69 3.26 2.35; Hf(s) -1.04 -2.10 0.00; Hf(s) 1.31 1.87 0.07; Hf(s) 2.13 -1.32 0.03; Hf(s) -1.87 1.04 -0.11; N(s) 0.13 -0.08 0.12; Hf(s) 0.53 4.76 0.11"}}, "notes": ["Whatever has over nine atoms other than H is in a wider cell than the rest. Each energy is taken against its own cell's clean slab."], "run_times": ["a search for a fragment's poses with the learned potential PET-MAD (142 atoms): 1,352 s on 16 vCPUs (AMD EPYC).", "a search for a step's saddles with the learned potential PET-MAD (142 atoms): 2,780 s on 16 vCPUs (Intel Xeon).", "rev-vdW-DF2 search for a saddle and its ends in our DFT code, with the learned potential PET-MAD choosing the steps, 2 runs (142 atoms): 1,597 to 1,793 s each on 16 vCPUs (AMD EPYC, Intel Xeon).", "rev-vdW-DF2 relaxation of a slab in our DFT code (120 atoms): 125 s on 16 vCPUs (AMD EPYC).", "a run of our DFT code that needed more memory, 2 runs (120 to 142 atoms): 266 to 1,107 s each on 16 vCPUs (AMD EPYC, Intel Xeon).", "rev-vdW-DF2 single point on a slab in our DFT code, with a search for lower electronic states, 2 runs (120 to 142 atoms): 928 to 956 s each on 32 vCPUs (AMD EPYC).", "r²SCAN+rVV10 single point on a slab in our DFT code, with a search for lower electronic states, 2 runs (120 to 142 atoms): 856 to 899 s each on 16 vCPUs (AMD EPYC, Intel Xeon).", "optB88-vdW single point on a slab in our DFT code, with a search for lower electronic states, 2 runs (120 to 142 atoms): 219 to 244 s each on 16 vCPUs (AMD EPYC, Intel Xeon).", "RPBE single point on a slab in our DFT code, with a search for lower electronic states, 2 runs (120 to 142 atoms): 162 to 163 s each on 16 vCPUs (AMD EPYC).", "rev-vdW-DF2 single point on a slab in our DFT code, with a search for lower electronic states (120 atoms): 70 s on 16 vCPUs (AMD EPYC).", "searches for saddles and their ends with a learned potential, and not DFT (142 atoms): 22 s on one shared H100.", "rev-vdW-DF2 force constants of an adsorbate by finite differences in our DFT code, 4 runs (142 atoms): 1,635 to 5,982 s each on 16 vCPUs (Intel Xeon)."]}